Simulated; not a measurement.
{"formula": "C16H12FeN8", "space_group": "C2/c", "property": "electric field gradients and quadrupole couplings", "method": {"name": "r²SCAN+rVV10", "program": "dft", "known_error": "In our tests on 74 crystals, 83 quadrupole couplings of various elements lay typically 10% from the measured ones, and within 25% four times in five, though small ones can be far off."}, "notes": ["The gradients are for atoms at rest. Vzz is the tensor's principal value of largest size. A coupling is the size of eQVzz/h, for the isotope's tabulated quadrupole moment Q (Stone, IAEA, INDC(NDS)-0833, 2021). A site's number counts its element's sites in the structure's order.", "Our tests had no ²H, and no ¹⁴N in a molecule. Where water or a CH₃, NH₃ or NH₄ group turns, a measured coupling is an average, and can be far smaller.", "The remaining notes are on the crystal's structure and ground state.", "The gap in r²SCAN+rVV10 is typically 20 to 30% too narrow, by our tests."], "caution": "Some of these results are doubtful; see the notes after them.", "structure": {"cell": {"a": 15.967, "b": 9.352, "c": 12.361, "beta": 123.12}, "sites": [["Fe", "4c", 0.25, 0.25, 0], ["C", "8f", 0.0442, 0.172, 0.9427], ["C", "8f", 0.0549, 0.1531, 0.2697], ["C", "8f", 0.1101, 0.2885, 0.3345], ["C", "8f", 0.1062, 0.3516, 0.4338], ["C", "8f", 0.1166, 0.1682, 0.7169], ["C", "8f", 0.1523, 0.4817, 0.4841], ["C", "8f", 0.1657, 0.3597, 0.2952], ["C", "8f", 0.2098, 0.4899, 0.3497], ["N", "8f", 0.047, 0.135, 0.5991], ["N", "8f", 0.1274, 0.2044, 0.9871], ["N", "8f", 0.1829, 0.1928, 0.8221], ["N", "8f", 0.2017, 0.4468, 0.9412], ["H", "8f", 0.0584, 0.1345, 0.1849], ["H", "8f", 0.0667, 0.3005, 0.4719], ["H", "8f", 0.0929, 0.0623, 0.3346], ["H", "8f", 0.1486, 0.4662, 0.0595], ["H", "8f", 0.1738, 0.3147, 0.2205], ["H", "8f", 0.2517, 0.4516, 0.8188]], "relaxed_in": "r²SCAN+rVV10", "starting_structure": "a measured one from the Crystallography Open Database"}, "values": {"sites": {"Fe": {"Vzz_1e21_V_per_m2": -2.18, "asymmetry": 0.31}, "C1": {"Vzz_1e21_V_per_m2": -2.31, "asymmetry": 0.23}, "C2": {"Vzz_1e21_V_per_m2": -0.89, "asymmetry": 0.99}, "C3": {"Vzz_1e21_V_per_m2": 3.72, "asymmetry": 0.19}, "C4": {"Vzz_1e21_V_per_m2": 2.81, "asymmetry": 0.02}, "C5": {"Vzz_1e21_V_per_m2": -2.32, "asymmetry": 0.29}, "C6": {"Vzz_1e21_V_per_m2": 2.76, "asymmetry": 0.94}, "C7": {"Vzz_1e21_V_per_m2": 2.75, "asymmetry": 0.08}, "C8": {"Vzz_1e21_V_per_m2": 2.78, "asymmetry": 0.93}, "N1": {"Vzz_1e21_V_per_m2": 8.12, "asymmetry": 0.42, "Vzz_axis": "at 31° to its shortest bond (to C)", "isotope": "14N", "quadrupole_coupling_size_MHz": 4.01, "highest_NQR_line_MHz": 3.44}, "N2": {"Vzz_1e21_V_per_m2": 2.22, "asymmetry": 0.68, "Vzz_axis": "at 89° to its shortest bond (to C)", "isotope": "14N", "quadrupole_coupling_size_MHz": 1.1, "highest_NQR_line_MHz": 1.01}, "N3": {"Vzz_1e21_V_per_m2": 2.18, "asymmetry": 0.75, "Vzz_axis": "at 88° to its shortest bond (to C)", "isotope": "14N", "quadrupole_coupling_size_MHz": 1.08, "highest_NQR_line_MHz": 1.01}, "N4": {"Vzz_1e21_V_per_m2": -5.6, "asymmetry": 0.1, "Vzz_axis": "at 59° to its shortest bond (to C)", "isotope": "14N", "quadrupole_coupling_size_MHz": 2.77, "highest_NQR_line_MHz": 2.15}, "H1": {"Vzz_1e21_V_per_m2": 2.72, "asymmetry": 0.04, "isotope": "2H", "quadrupole_coupling_size_MHz": 0.188, "highest_NQR_line_MHz": 0.143}, "H2": {"Vzz_1e21_V_per_m2": 2.84, "asymmetry": 0.07, "isotope": "2H", "quadrupole_coupling_size_MHz": 0.197, "highest_NQR_line_MHz": 0.151}, "H3": {"Vzz_1e21_V_per_m2": 2.68, "asymmetry": 0.02, "isotope": "2H", "quadrupole_coupling_size_MHz": 0.185, "highest_NQR_line_MHz": 0.14}, "H4": {"Vzz_1e21_V_per_m2": 2.87, "asymmetry": 0.08, "isotope": "2H", "quadrupole_coupling_size_MHz": 0.199, "highest_NQR_line_MHz": 0.153}, "H5": {"Vzz_1e21_V_per_m2": 2.8, "asymmetry": 0.07, "isotope": "2H", "quadrupole_coupling_size_MHz": 0.194, "highest_NQR_line_MHz": 0.149}, "H6": {"Vzz_1e21_V_per_m2": 2.85, "asymmetry": 0.08, "isotope": "2H", "quadrupole_coupling_size_MHz": 0.197, "highest_NQR_line_MHz": 0.151}}}, "ground_state": {"method": "r²SCAN+rVV10", "program": "dft", "energy_above_hull_meV_per_atom": 237, "magnetic_order": "none"}, "notes_on_the_results": {"notes": ["By Löwdin's projections, N1's p orbital along the axis of Vzz holds 1.11 electrons, and the two across it 1.49 each on average; N2's p orbital along the axis of Vzz holds 1.24 electrons, and the two across it 1.35 each on average; N4's p orbital along the axis of Vzz holds 1.48 electrons, and the two across it 1.20 each on average. These counts move charge from anions to cations, so they compare only between sites with like neighbours, and to about 0.03 electron. In our tests such counts followed large changes of a gradient, but not always those of about 10%.", "Where the asymmetry is near 1, Vzz's sign and axis say little.", "The remaining notes are on the crystal's structure and ground state.", "Its volume ends 11% smaller than in the measured structure from which it began. The calculation leaves out thermal and zero-point expansion.", "An atom of Fe has a shortest bond of 1.92 Å, against 2.15 in the starting structure. So it may have ended in a lower spin state than the real crystal's, and then the structure, moments and gap aren't the real one's."]}, "run_times": {"this_property": ["r²SCAN+rVV10 single point with electric field gradients (74 atoms, 48 k-points): 29 s on 16 vCPUs (AMD EPYC).", "r²SCAN+rVV10 single point (74 atoms, 48 k-points): 49 s on 16 vCPUs (AMD EPYC).", "Together these used 21 vCPU-minutes."]}}